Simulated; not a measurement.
{"property": "adsorption energy beyond DFT", "adsorbate": "AcOH", "adsorbate_name": "acetic acid", "adsorbate_formula": "C2H4O2", "surface": "bare W(110)", "series": ["Adsorption of the carboxylic acids, RCOOH, on bare W(110), changing the group R", "Adsorption of AcOH on the close-packed faces of bare metals, changing the metal", "Adsorption of AcOH on the metals, nitrides and oxides that meet in selective deposition, changing the surface"], "definition": "The energy of the slab with one adsorbate, less those of the relaxed clean slab and the free adsorbate, so that a negative one means binding. It has no zero-point, thermal or spin–orbit term.", "slab": "The slab was cut from the bulk crystal, with 4 atomic layers. The lowest 2 are held at the bulk's places. Its cell has 64 W, and one adsorbate on one side, which is 0.88 per nm².", "structures": "A value beyond DFT is from single points on r²SCAN+rVV10's lattice and structures, and not at its own minimum. The structure with the adsorbate is the lowest found in which it stays whole, from poses that learned potentials proposed. 1 of its C is bonded to 1 W of the surface; 1 of its O is bonded to 2 W of the surface; 1 of its O is bonded to 1 W of the surface.", "methods": {"RPA": "Exact exchange and the RPA's correlation on PBEsol's orbitals, with PAW, cutoffs of 570 eV for the orbitals and 200 eV for the response, and the DFT code's own corrections for that cutoff and for the mesh. It takes the whole slab, without spin, in a cell 24 Å high, with a shifted 2×2 mesh, and the free adsorbate in a box. The slab has Fermi–Dirac smearing of 0.1 eV.", "the functionals": "Plane-wave PAW DFT, with a dipole correction and Gaussian smearing of 0.2 eV, extrapolated to none. r²SCAN+rVV10 relaxed the slabs at a cutoff of 570 eV with a Γ-centred 3×3 mesh. rev-vdW-DF2 and vdW-DF2 each relaxed the lowest structure and its references again, with no search of its own (so a looser form may be lower in it) and with the slab scaled to its own lattice, at 510 eV (570 for vdW-DF2). The free adsorbate is in a box, at Γ with 0.01 eV of smearing. The DFT code's cutoffs are the middle of a smooth edge, and its single points have its search for lower electronic states. The slab's runs have no spin."}, "known_errors": {"beyond DFT": "This sort of face and adsorbate is unchecked against measurements. Against 16 measured energies of NH₃ and small organic molecules on Cu, Ag, Au and Pt, RPA erred by 0.12 eV (18%) on average, and missed our marks for changes between like cases; r²SCAN+rVV10 erred by 0.22 eV (31%) in the same cases. In tests of convergence alone, a finer mesh or a higher response cutoff moved the RPA by 0.01 eV (1%) on average.", "the functionals": "Against 16 measured energies of NH₃ and small organic molecules on Cu, Ag, Au and Pt, r²SCAN+rVV10 failed our check. It missed them by 0.22 eV on average (31% of their mean), always binding too strongly, and changes between like cases by 0.22 eV (42%). The other methods' errors in the energies were 11% in rev-vdW-DF2, 34% in vdW-DF2 and 55% in RPBE (4 cases). Against the RPA on its own structures, on Cu, Ru, Mo and TiN, r²SCAN+rVV10 bound molecules more strongly by 0.42 eV on average (44%, in 38 cases), and atoms and radicals by 0.45 eV (12%, in 17). rev-vdW-DF2 did so by 21% and 13%. In 70 random cases, two searches that were at least as thorough as this one differed by over 0.05 eV in five (by up to 1.2 eV, or about 50%), and in a sixth only one of them found a minimum with the molecule whole. So a lower structure is missed in a few per cent or more. In 25 cases, 1.3 to 2 times the area moved the energy by 0.02 eV on average (1%), and 0.19 at most. On ten metallic faces two more held layers moved CO's and O's energies by 0.06 eV on average (2%), and by 0.13 at most."}, "notes": ["In r²SCAN+rVV10 the search also met a lower product of a reaction, so the whole adsorbate is at best metastable."], "doubts": ["Some of these results are doubtful; see the notes after them."], "adsorption_energy_eV": {"RPA": -1.64, "r²SCAN+rVV10": -2.12, "rev-vdW-DF2": -1.84, "vdW-DF2": -1.26}, "agreement": "All the methods agree on the sign.", "structure": {"about": "In Å, from the slab's nearest atom, with z along the outward normal.", "cell_ang": [[10.951, 0.0, 0.0], [-3.65, 10.325, 0.0], [0.0, 0.0, 28.0]], "adsorbate": ["C 1.36 2.55 3.27", "C 1.44 1.83 1.96", "O 0.11 1.43 1.54", "O 2.20 0.59 2.13", "H 0.74 3.43 3.17", "H 2.36 2.85 3.58", "H 0.93 1.89 4.04", "H 1.70 -0.05 2.66"], "nearest_atoms_of_the_slab": ["W 0.00 0.00 0.00", "W -0.89 2.64 0.03", "W 1.94 2.71 0.01", "W 2.82 0.03 0.09", "W -2.73 0.05 -0.05", "W 0.96 5.24 -0.03", "W 0.94 -2.53 -0.03", "W 0.96 1.35 -2.16", "W 4.62 2.66 -0.05", "W 5.50 0.09 -0.03"]}, "notes_on_the_results": {"doubts": ["The RPA's value includes a correction of +0.20 eV for its mesh, which may be too coarse."]}, "run_times": ["the RPA on PBEsol's orbitals, in the DFT code (72 atoms): 282 s on one H100.", "the RPA on PBEsol's orbitals, in the DFT code (64 atoms): 236 s on one H200.", "the RPA on PBEsol's orbitals, for the free adsorbate, in the DFT code (8 atoms): 24 s on one H100."]}